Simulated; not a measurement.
{"formula": "Co3Pd", "space_group": "I4/mmm", "property": "Bader charges", "method": {"name": "r²SCAN, with Bader's analysis of the density", "program": "our DFT code", "known_error": "In our tests on over 100 crystals, our DFT code's and VASP's mean charges of an element differed by 0.01 e in the median, and by about 0.3 e at most, in perchlorates, where our DFT code's match a calculation with all the electrons."}, "notes": ["Sites are numbered by element in the order of the structure's list, and are given only where an element's atoms differ by 0.05 e or more.", "A Bader charge is not an oxidation state: in a salt it's usually smaller, and in an alloy it also counts how the atoms share the space.", "Our own script averages the atoms' charges, and gives any maximum of the density on a bond between two like atoms of a non-metal or metalloid to those atoms.", "Electrons between the atoms, as in an electride, count as an atom's unless the density has a maximum there.", "The remaining notes are on the crystal's structure and ground state.", "r²SCAN puts the magnetic metals Cr, Fe and Co too low in energy beside many of their compounds, so one that has been made can seem unstable, most of all where that element is among its competing phases.", "r²SCAN can give a metal moments that are too large, or that the real one lacks, and can choose the wrong order."], "caution": "The crystal's structure or ground state is in some doubt; see the notes after the results.", "structure": {"cell": {"a": 3.657, "c": 7.195}, "sites": [["Co", "2a", 0, 0, 0], ["Co", "4d", 0, 0.5, 0.25], ["Pd", "2b", 0, 0, 0.5]], "relaxed_in": "r²SCAN", "starting_structure": "a calculated one from the Alexandria database"}, "values": {"mean_charges_e": {"Co": 0.2, "Pd": -0.61}, "charges_of_unlike_sites_e": {"Co1": 0.17, "Co2": 0.22}, "mean_basin_volumes_Å3": {"Co": 11.0, "Pd": 15.2}}, "ground_state": {"method": "r²SCAN", "program": "our DFT code", "energy_above_hull_meV_per_atom": 65, "magnetic_order": "ferromagnetic"}, "notes_on_the_results": {"notes": ["The remaining notes are on the crystal's structure and ground state.", "Another structure of this formula, one built by analogy with a form of Co₃Pt, in space group P6_3/mmc, lies 41 meV per atom below the crystal."]}, "run_times": {"this_property": ["Our DFT code, r²SCAN single point with Bader charges (4 atoms, 4,500 k-points, spin-polarised): 1.9 min on 4 vCPUs (AMD EPYC)."]}}